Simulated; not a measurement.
{"formula": "Cs3Ca2H7", "space_group": "Cmmm", "property": "relaxed structure and formation energy", "method": {"name": "r²SCAN+rVV10", "program": "dft", "known_error": "On layered crystals in our tests, it missed measured formation enthalpies by 0.08 eV per atom and volumes by 1.9% on average. Its competing phases and elements may have used any of our builds. Put on one zero, their energies agreed within 0.13 meV per atom in nine of ten, but about one magnetic run in fifty ended in another state."}, "notes": ["A learned potential took the relaxation's first steps, and DFT finished it. No distortion of lower symmetry was looked for, except any that an order of spins or orbitals brings, so the crystal may be unstable against one.", "The hull is built from a list of measured and predicted phases of these elements, in the same method. Most of those were relaxed by a learned potential and then loosely by DFT, which in a few left the potential's cell as it was.", "The formation energy leaves out zero-point energy, which matters with so much hydrogen.", "A label such as Cs1 counts that element's sites, in the structure's order.", "The formation energy is relative to bcc Cs, fcc Ca and H₂ molecules.", "The gap in r²SCAN+rVV10 is typically 20 to 30% too narrow, by our tests."], "structure": {"cell": {"a": 4.62, "b": 24.428, "c": 4.471}, "sites": [["Cs", "2a", 0, 0, 0], ["Cs", "4i", 0, 0.1868, 0], ["Ca", "4j", 0, 0.4056, 0.5], ["H", "2c", 0.5, 0, 0.5], ["H", "4i", 0, 0.4054, 0], ["H", "4j", 0, 0.0944, 0.5], ["H", "4j", 0, 0.3119, 0.5]], "relaxed_in": "r²SCAN+rVV10", "before_relaxation": {"source": "a calculated one from the Alexandria database", "space_group": "Cmmm", "cell": {"a": 4.624, "b": 25.056, "c": 4.506}, "sites": [["Cs", "2a", 0, 0, 0], ["Cs", "4i", 0, 0.1836, 0], ["Ca", "4j", 0, 0.4072, 0.5], ["H", "2c", 0.5, 0, 0.5], ["H", "4i", 0, 0.4069, 0], ["H", "4j", 0, 0.093, 0.5], ["H", "4j", 0, 0.3158, 0.5]]}}, "values": {"formation_energy_eV_per_atom": -0.489, "energy_above_hull_meV_per_atom": 16, "cohesive_energy_eV_per_atom": 2.41, "band_gap_eV": 3.13, "gap_is_direct": false, "least_direct_gap_eV": 3.21, "density_g_per_cm3": 3.2, "volume_Å3_per_atom": 21.02, "magnetic_order": "none", "dimensions_of_bonding": 2, "is_polar": false, "nearest_neighbours_Å": {"Ca–H": 2.24, "Cs–H": 3.18}, "neighbours": {"Cs1": "12 H (8 at 3.21 and 4 at 3.27 Å) [CsH₁₂ cuboctahedron]", "Cs2": "10 H (8 at 3.18 to 3.23 and 2 at 3.79 Å)", "Ca": "6 H (2 at 2.24, 1 at 2.29 and 3 at 2.31 Å) [CaH₆ octahedron]", "H1, H2 and H3": "2 Ca at 2.24 to 2.31 Å (180° apart) and 4 Cs at 3.18 to 3.27 Å", "H4": "1 Ca at 2.29 Å and 6 Cs (4 at 3.21 and 2 at 3.79 Å)"}, "shortest_distances_of_other_pairs_Å": {"Cs–Cs": 3.86, "Cs–Ca": 3.93}, "lowest_mixture_of_other_formulas": [{"formula": "Cs2CaH4", "space_group": "I4/mmm", "share_of_atoms": 0.875, "formation_energy_eV_per_atom": -0.478, "structure_is_from": "the Materials Project"}, {"formula": "CaH2", "space_group": "Pnma", "share_of_atoms": 0.125, "formation_energy_eV_per_atom": -0.697, "structure_is_from": "the Materials Project"}], "energy_above_that_mixture_meV_per_atom": 16}, "notes_on_the_results": {"notes": ["Through its 6 H, Ca shares corners with 5 Ca (Ca–H–Ca 180°). That count leaves out Cs.", "The strongest bonds, judged by their lengths, form layers, and the shortest contact between those is Cs–H at 3.79 Å. Between atoms other than H it is Cs–Cs at 3.86 Å.", "Another structure of this formula, one from Alexandria in space group I4/mmm, lies 15 meV per atom below the crystal. That structure has a formation energy of −0.503 eV per atom and 21.3 Å³ per atom, and is listed with 12 atoms in its primitive cell. On its own mesh of k-points, that structure's gap is 3.4 eV in r²SCAN+rVV10.", "No moments survive from a start with parallel spins.", "The band gap is indirect, from the zone-boundary point k = (0, 1, 0.5) to the zone-boundary point k = (0, 0, 0.5). At their nearest, the two edges' k-points lie 0.26 Å⁻¹ apart. The least direct gap lies at the zone-boundary point k = (0, 1, 0.5). Here k is in the reciprocal axes of the conventional cell."]}, "run_times": {"relaxation_and_ground_state": ["The learned potential PET-MAD, first guess at the structure, which DFT may not use (12 atoms): 21 s on 4 vCPUs (AMD EPYC).", "r²SCAN+rVV10 single point, 2 runs (12 atoms): 10 s (48 k-points, spin-polarised) and 12 s (144 k-points) on 4 vCPUs (Intel Xeon).", "r²SCAN+rVV10 relaxation (12 atoms, 48 k-points, 6 steps): 7 s on 16 vCPUs (Intel Xeon).", "r²SCAN+rVV10 single point with band energies, 2 runs (12 atoms, 48 k-points): 4 s (bands at 43 k-points) and 11 s (bands at 84 k-points) on 16 vCPUs (Intel Xeon).", "r²SCAN+rVV10 single point with band energies (12 atoms, 48 k-points, bands at 24 k-points): 9 s on 4 vCPUs (Intel Xeon).", "Together these used 9.3 vCPU-minutes."]}}